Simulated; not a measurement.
{"formula": "BaLaAgS3", "space_group": "C2/m", "property": "band gap under pressure", "method": {"name": "r²SCAN+rVV10, from cells of slightly less and more volume with the shape and atoms relaxed, at 0 K", "program": "dft", "known_error": "In our tests of r²SCAN on nine mostly stiff crystals without moments, the gap's dE/d ln V was on average 1.0 eV from the measured one and its dE/dP 7 meV per GPa, though a soft crystal's error per GPa can be many times that."}, "notes": ["The remaining notes are on the crystal's structure and ground state.", "r²SCAN+rVV10 puts Cu's and Ag's filled d levels too high, so such a compound's gap is typically 0.6 to 1.1 eV too narrow, and can close."], "caution": "The crystal's structure or ground state is in some doubt; see the notes after the results.", "structure": {"cell": {"a": 18.021, "b": 4.197, "c": 8.59, "beta": 103.97}, "sites": [["Ag", "4i", 0.0199, 0, 0.7086], ["Ba", "4i", 0.3678, 0, 0.9305], ["La", "4i", 0.3367, 0, 0.4135], ["S", "2a", 0, 0, 0], ["S", "2d", 0, 0.5, 0.5], ["S", "4i", 0.1717, 0, 0.3603], ["S", "4i", 0.1756, 0, 0.8189]], "relaxed_in": "r²SCAN+rVV10", "starting_structure": "a calculated one from the Open Quantum Materials Database"}, "values": {"gap_slope_with_pressure_meV_per_GPa": -50.6, "gap_slope_with_log_volume_eV": 2.85, "least_direct_gap_slope_with_log_volume_eV": 2.81, "hydrostatic_bulk_modulus_GPa": 56.2}, "ground_state": {"method": "r²SCAN+rVV10", "program": "dft", "energy_above_hull_meV_per_atom": 37, "band_gap_eV": 1.44, "magnetic_order": "none"}, "notes_on_the_results": {"notes": ["With 2% less and more volume (steps of 0.02 in ln V), and the shape and atoms relaxed, the pressure changes by +1.17 and −1.07 GPa, which is a bulk modulus of 56.2 GPa. Each 1% of volume changes a by 0.40%, b by 0.26% and c by 0.33%, and the angles too.", "The r²SCAN+rVV10 gap changes by −59 meV when squeezed and by +55 meV when stretched, so dE/d ln V is 2.85 eV and dE/dP is −50.6 meV per GPa.", "The least direct gap changes by −59 meV when squeezed and by +54 meV when stretched, so its dE/d ln V is 2.81 eV and its dE/dP is −50.0 meV per GPa.", "The remaining notes are on the crystal's structure and ground state.", "The crystal lies 37 meV per atom above another structure of this formula, one from OQMD in space group Pnma."]}, "run_times": {"this_property": ["r²SCAN+rVV10 relaxation in a fixed cell, 7 runs (12 atoms, 135 k-points): from 8 s (1 step) to 46 s (4 steps) on 16 vCPUs, summing to 2.4 min.", "r²SCAN+rVV10 single point with band energies, 3 runs (12 atoms, 36 k-points, bands at 45 k-points): 7 to 9 s each on 16 vCPUs, summing to 24 s.", "Together these used 45 vCPU-minutes."]}}